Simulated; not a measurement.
{"formula": "CaLaCoFeO6", "space_group": "Pc", "property": "magnetic ordering temperature, exchange couplings and magnons", "method": {"name": "r²SCAN linear response, with a classical Monte Carlo", "program": "The DFT code and UppASD 6.0.2", "known_error": "On insulators it came within a fifth of the measured ordering temperature for 10 of 16 in our first test, but within a quarter for only 3 of 11 in a second, where it gave 0.5 to 5 times the measured one."}, "notes": ["The spins are turned slightly, with all the electrons free to relax, and the energy is mapped on E = −Σ J e·e over pairs of unit vectors, so a positive J favours parallel spins.", "The response is on a k-mesh of 450 points, with 212 empty bands and a smearing of 0.1 eV.", "The response leaves out the U with which the crystal was relaxed.", "The Curie–Weiss temperature is much rougher than an ordering temperature, and can have the wrong sign where couplings compete.", "An element's sites are numbered as they come in the structure.", "The remaining notes are on the crystal's structure and ground state.", "In our tests on oxides, the gap in r²SCAN with a U missed measured ones by 0.5 eV on average, and was about as often too wide as too narrow.", "r²SCAN+U can choose the wrong magnetic order, or give one to a crystal that really has none."], "caution": "Some of these results are doubtful; see the notes after them.", "values": {"curie_temperature_K": null}, "structure": {"cell": {"a": 5.405, "b": 5.401, "c": 9.337, "beta": 125.3}, "sites": [["Ca", "2a", 0, 0.2177, 0], ["La", "2a", 0.4889, 0.2695, 0.4996], ["Co", "2a", 0.2425, 0.2502, 0.7498], ["Fe", "2a", 0.7419, 0.2511, 0.249], ["O", "2a", 0.052, 0.0218, 0.2802], ["O", "2a", 0.4198, 0.4724, 0.2135], ["O", "2a", 0.482, 0.028, 0.7188], ["O", "2a", 0.5573, 0.2579, -0.0048], ["O", "2a", 0.9389, 0.2381, 0.5037], ["O", "2a", 1.0023, 0.4648, 0.7863]], "relaxed_in": "r²SCAN+U (U = 2.3 eV on Co and 2.5 eV on Fe)", "starting_structure": "a calculated one from the Materials Project"}, "ground_state": {"method": "r²SCAN+U", "program": "dft", "energy_above_hull_meV_per_atom": 19, "magnetic_order": "ferromagnetic"}, "notes_on_the_results": {"notes": ["Since this calculation closes the gap, none of the figures below is given as a value.", "In this calculation it is a metal, although the ground state has a gap, so what follows are a metal's couplings and may be far from the insulator's. Its spins are Co 1.48 and Fe 4.47 μB, with what they induce around them. The moments on O2 (0.10 μB), O4 (0.10 μB) and O6 (0.10 μB) count as induced, and not as spins.", "The chief couplings in meV, each with the first atom's number of such neighbours: Co–Fe +31.3 (6 at 3.82 Å); Fe–Fe −2.4 to −1.5 (12 at 5.40 Å), −10.3 (2 at 7.62 Å), −10.8 (4 at 7.64 Å).", "All of one atom's couplings add up to: Co +185, Fe +98.9 meV. The model fades them out between 7 and 14 Å, and each sum is of the faded ones, though the chief couplings are given whole.", "In the model this order is stable against every small turn, so no spiral, canting or other order lies lower.", "In a classical Monte Carlo (UppASD) it orders at 300 K, against 570 K in mean field. The order's stiffness depends on distant couplings, which fade out of the model between 7 and 14 Å, so the Monte Carlo's figure is rough. The Curie–Weiss temperature is +135 K.", "Magnons, by UppASD's linear spin-wave theory without anisotropy: their band is 324 meV wide, and the stiffness D of ħω = Dq² is 37 meV Å², the geometric mean of three principal values that run from 34 to 41. That is an exchange stiffness A of 0.79 pJ/m. But the long waves depend too much on distant couplings for that to be given as a value. The higher magnons would be broadened by the electrons' spin flips."]}, "run_times": {"this_property": ["r²SCAN single point (20 atoms, 72 k-points, spin-polarised, light settings): 28 s on 16 vCPUs (AMD EPYC).", "r²SCAN single point with exchange couplings (20 atoms, 450 k-points, spin-polarised): 93 min on 16 vCPUs (AMD EPYC).", "UppASD, classical Heisenberg Monte Carlo temperature scan with the model's ground state and spin waves (4 spins and 404 couplings per cell, supercells of some thousands of spins): 29 s on 16 vCPUs (AMD EPYC).", "Together these used 25 vCPU-hours."]}}